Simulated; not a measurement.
{"material": "Ge/ZnSe₀.₉₃₇₅Te₀.₀₆₂₅ on Ge(110)", "family": "junctions between semiconductors of different families", "design": {"substrate": "Ge", "face": "110", "first": "Ge", "second": "ZnSe0.9375Te0.0625"}, "junction": "Ge/ZnSe₀.₉₃₇₅Te₀.₀₆₂₅ on Ge(110)", "substrate": "Ge", "face": "110", "method": "VASP. Each layer is strained to the substrate's lattice and relaxed in r²SCAN+rVV10. Its band edges are HSE06's, plus the shift that spin–orbit coupling gives the valence edge in r²SCAN. A superlattice of the two, relaxed in r²SCAN, lines them up. An alloy's conduction edge is the centre of its lowest unfolded valley. Its valence edge comes from the centre of its cell's three top levels, split again by the standard three-band formula, with its parents' calculated splitting under this strain and the cell's own strength of spin–orbit coupling.", "check_against_measurements": {"summary": "Against 14 measured junctions between families, the barrier for holes missed by 0.38 eV on average and by up to 0.75. Ten have germanium or its tin alloy as one side, six of them from one laboratory, and all ten steps came out too large in size. Only two join a III–V to a II–VI, and both came out about 0.2 eV too small. The other two, with silicon and copper chloride, came out 0.6 eV too small, and silicon-rich layers were left out of these rules after that was seen. Ten were measured on (001), where the offset depends on the interface's make-up, and all were calculated on (110). Barriers for electrons missed by 0.34 on average, their changes were no better than predicting none, and the gaps weren't scored.", "properties": {"barrier for holes": {"bar": "missed, with values 0.38 eV off on average against a bar of 0.34, though its error in a change is 0.17 where predicting no change has 0.49", "least_change_taken_as_resolved": "0.65 eV"}}, "failed": {"barrier for electrons": "an error in a change of 0.34 eV, against a bar of 0.17 and 0.33 for predicting no change"}}, "limits": "The atoms are at rest and the interfaces abrupt. Each layer is taken as coherent and uniform, whether or not it could be grown so. This method's gaps are mostly too small, by up to about 0.3 eV in cubic III–V compounds, 0.5 in cubic II–VI ones and 0.9 in ZnO, so it can close a narrow gap that is really open. Real interfaces between families mix and dope each other, which is left out. Against the centre of the top levels in cells of 256 atoms, in r²SCAN without spin–orbit coupling, an alloy's valence edge was mostly within 0.04 eV, but up to 0.12 too low in alloys of very unlike anions, whose highest, partly localised level lay up to 0.18 above it. The small cell also mixes the valleys, so the conduction edge can lie 0.3 eV above the cell's lowest level, and is then uncertain by about 0.1.", "definition": "A barrier is the step in energy that a carrier meets in passing from the first layer into the second, as the mean of the superlattice's two interfaces. For electrons it is the second layer's conduction edge less the first's, and for holes the first layer's valence edge less the second's.", "barriers_eV": {"HSE06": {"electrons": 0.076, "holes": 1.437}, "HSE06 with spin–orbit coupling": {"electrons": 0.076, "holes": 1.395}}, "alignment_as_calculated": "of type I, with both carriers in the first layer, though its smaller barrier is near enough to zero for the method's error to change the type", "first_layer": {"material": "Ge", "cell": "four atoms", "unstrained_a_by_Vegards_law_A": 5.65, "mean_strain_in_plane_percent": 0.0, "strain_along_growth_axis_percent": -0.0, "mean_tensile_stress_in_plane_GPa": -0.1, "mean_bond_lengths_A": {"Ge–Ge": 2.447}, "band_gap_eV": {"HSE06": 0.812, "HSE06 with spin–orbit coupling": 0.716}, "HSE06_valleys_above_conduction_edge_eV": {"L": [-0.0, -0.0, 0.0, 0.0], "Γ": [0.09], "Δ": [0.24, 0.24, 0.24], "X": [0.44, 0.44, 0.44]}, "r2SCAN_splitting_of_top_two_valence_bands_eV": 0.0, "structure_before_relaxing": {"cell_A": [[3.995, 0.0, 0.0], [0.0, 5.65, 0.0], [0.0, 0.0, 3.995]], "symbols": ["Ge", "Ge", "Ge", "Ge"], "positions_A": [[0.0, 0.0, 0.999], [0.0, 1.412, 2.996], [1.998, 2.825, 2.996], [1.998, 4.238, 0.999]]}, "structure_after_relaxing": {"cell_A": [[3.995, 0.0, 0.0], [0.0, 5.65, 0.0], [0.0, 0.0, 3.995]], "symbols": ["Ge", "Ge", "Ge", "Ge"], "positions_A": [[0.0, 0.0, 0.999], [0.0, 1.412, 2.996], [1.998, 2.825, 2.996], [1.998, 4.238, 0.999]]}}, "second_layer": {"material": "ZnSe0.9375Te0.0625", "cell": "one special quasirandom structure of 32 atoms", "unstrained_a_by_Vegards_law_A": 5.675, "mean_strain_in_plane_percent": -0.44, "strain_along_growth_axis_percent": 0.33, "mean_tensile_stress_in_plane_GPa": -0.5, "mean_bond_lengths_A": {"Zn–Se": 2.445, "Zn–Te": 2.574}, "band_gap_eV": {"HSE06": 2.325, "HSE06 with spin–orbit coupling": 2.186}, "HSE06_valleys_above_conduction_edge_eV": {"Γ": [0.0], "L": [1.19, 1.19, 1.12, 1.12], "X": [1.34, 1.34, 1.31], "Δ": [1.45, 1.45, 1.43]}, "splitting_of_top_two_valence_bands_from_its_parents_under_this_strain_eV": 0.031, "small_cells_own_highest_level_above_the_valence_edge_eV": 0.004, "structure_before_relaxing": {"cell_A": [[7.99, 0.0, 0.0], [0.0, 11.3, 0.0], [0.0, 0.0, 8.047]], "symbols": ["Zn", "Se", "Zn", "Se", "Zn", "Se", "Zn", "Se", "Zn", "Se", "Zn", "Se", "Zn", "Se", "Zn", "Se", "Zn", "Se", "Zn", "Se", "Zn", "Se", "Zn", "Se", "Zn", "Se", "Zn", "Se", "Zn", "Se", "Zn", "Te"], "positions_A": [[0.0, 0.0, 1.006], [0.0, 1.412, 3.018], [1.998, 2.825, 3.018], [1.998, 4.238, 1.006], [0.0, 0.0, 5.029], [0.0, 1.412, 7.041], [1.998, 2.825, 7.041], [1.998, 4.238, 5.029], [0.0, 5.65, 1.006], [0.0, 7.062, 3.018], [1.998, 8.475, 3.018], [1.998, 9.888, 1.006], [0.0, 5.65, 5.029], [0.0, 7.062, 7.041], [1.998, 8.475, 7.041], [1.998, 9.888, 5.029], [3.995, 0.0, 1.006], [3.995, 1.412, 3.018], [5.993, 2.825, 3.018], [5.993, 4.238, 1.006], [3.995, 0.0, 5.029], [3.995, 1.412, 7.041], [5.993, 2.825, 7.041], [5.993, 4.238, 5.029], [3.995, 5.65, 1.006], [3.995, 7.062, 3.018], [5.993, 8.475, 3.018], [5.993, 9.888, 1.006], [3.995, 5.65, 5.029], [3.995, 7.062, 7.041], [5.993, 8.475, 7.041], [5.993, 9.888, 5.029]]}, "structure_after_relaxing": {"cell_A": [[7.99, 0.0, 0.0], [0.0, 11.3, 0.0], [0.0, 0.0, 8.052]], "symbols": ["Zn", "Se", "Zn", "Se", "Zn", "Se", "Zn", "Se", "Zn", "Se", "Zn", "Se", "Zn", "Se", "Zn", "Se", "Zn", "Se", "Zn", "Se", "Zn", "Se", "Zn", "Se", "Zn", "Se", "Zn", "Se", "Zn", "Se", "Zn", "Te"], "positions_A": [[0.008, 0.001, 1.007], [0.016, 1.438, 3.0], [1.998, 2.857, 3.012], [1.998, 4.234, 1.007], [0.09, 0.089, 5.033], [0.016, 1.438, 7.066], [1.998, 2.857, 7.054], [1.998, 4.239, 5.033], [0.012, 5.629, 1.007], [0.019, 7.03, 3.006], [1.998, 8.476, 3.017], [1.998, 9.879, 1.007], [-0.003, 5.649, 5.033], [0.019, 7.03, 7.06], [1.998, 8.476, 7.048], [1.998, 9.882, 5.033], [3.987, 0.001, 1.007], [3.98, 1.438, 3.0], [5.993, 2.83, 3.019], [5.993, 4.233, 1.007], [3.906, 0.089, 5.033], [3.98, 1.438, 7.066], [5.993, 2.83, 7.046], [5.993, 4.231, 5.033], [3.984, 5.629, 1.007], [3.976, 7.03, 3.006], [5.993, 8.397, 2.931], [5.993, 9.889, 1.007], [3.998, 5.649, 5.033], [3.976, 7.03, 7.06], [5.993, 8.397, 7.135], [5.993, 9.885, 5.033]]}}, "superlattice_before_relaxing": {"cell_A": [[7.99, 0.0, 0.0], [0.0, 11.3, 0.0], [0.0, 0.0, 32.086]], "symbols": ["Ge", "Ge", "Ge", "Ge", "Ge", "Ge", "Ge", "Ge", "Ge", "Ge", "Ge", "Ge", "Ge", "Ge", "Ge", "Ge", "Ge", "Ge", "Ge", "Ge", "Ge", "Ge", "Ge", "Ge", "Ge", "Ge", "Ge", "Ge", "Ge", "Ge", "Ge", "Ge", "Ge", "Ge", "Ge", "Ge", "Ge", "Ge", "Ge", "Ge", "Ge", "Ge", "Ge", "Ge", "Ge", "Ge", "Ge", "Ge", "Ge", "Ge", "Ge", "Ge", "Ge", "Ge", "Ge", "Ge", "Ge", "Ge", "Ge", "Ge", "Ge", "Ge", "Ge", "Ge", "Zn", "Se", "Zn", "Se", "Zn", "Se", "Zn", "Se", "Zn", "Se", "Zn", "Se", "Zn", "Se", "Zn", "Se", "Zn", "Se", "Zn", "Se", "Zn", "Se", "Zn", "Se", "Zn", "Se", "Zn", "Se", "Zn", "Se", "Zn", "Te", "Zn", "Se", "Zn", "Se", "Zn", "Se", "Zn", "Se", "Zn", "Se", "Zn", "Se", "Zn", "Se", "Zn", "Se", "Zn", "Se", "Zn", "Se", "Zn", "Se", "Zn", "Se", "Zn", "Se", "Zn", "Se", "Zn", "Se", "Zn", "Te"], "positions_A": [[7.99, 0.0, 0.999], [7.99, 1.412, 2.996], [1.998, 2.825, 2.996], [1.998, 4.238, 0.999], [7.99, 0.0, 4.994], [7.99, 1.412, 6.992], [1.998, 2.825, 6.992], [1.998, 4.238, 4.994], [7.99, 0.0, 8.989], [7.99, 1.412, 10.987], [1.998, 2.825, 10.987], [1.998, 4.238, 8.989], [7.99, 0.0, 12.984], [7.99, 1.412, 14.982], [1.998, 2.825, 14.982], [1.998, 4.238, 12.984], [7.99, 5.65, 0.999], [7.99, 7.062, 2.996], [1.998, 8.475, 2.996], [1.998, 9.888, 0.999], [7.99, 5.65, 4.994], [7.99, 7.062, 6.992], [1.998, 8.475, 6.992], [1.998, 9.888, 4.994], [7.99, 5.65, 8.989], [7.99, 7.062, 10.987], [1.998, 8.475, 10.987], [1.998, 9.888, 8.989], [7.99, 5.65, 12.984], [7.99, 7.062, 14.982], [1.998, 8.475, 14.982], [1.998, 9.888, 12.984], [3.995, 0.0, 0.999], [3.995, 1.412, 2.996], [5.993, 2.825, 2.996], [5.993, 4.238, 0.999], [3.995, 0.0, 4.994], [3.995, 1.412, 6.992], [5.993, 2.825, 6.992], [5.993, 4.238, 4.994], [3.995, 0.0, 8.989], [3.995, 1.412, 10.987], [5.993, 2.825, 10.987], [5.993, 4.238, 8.989], [3.995, 0.0, 12.984], [3.995, 1.412, 14.982], [5.993, 2.825, 14.982], [5.993, 4.238, 12.984], [3.995, 5.65, 0.999], [3.995, 7.062, 2.996], [5.993, 8.475, 2.996], [5.993, 9.888, 0.999], [3.995, 5.65, 4.994], [3.995, 7.062, 6.992], [5.993, 8.475, 6.992], [5.993, 9.888, 4.994], [3.995, 5.65, 8.989], [3.995, 7.062, 10.987], [5.993, 8.475, 10.987], [5.993, 9.888, 8.989], [3.995, 5.65, 12.984], [3.995, 7.062, 14.982], [5.993, 8.475, 14.982], [5.993, 9.888, 12.984], [0.008, 0.001, 16.987], [0.016, 1.438, 18.98], [1.998, 2.857, 18.992], [1.998, 4.234, 16.987], [0.09, 0.089, 21.013], [0.016, 1.438, 23.047], [1.998, 2.857, 23.035], [1.998, 4.239, 21.013], [0.012, 5.629, 16.987], [0.019, 7.03, 18.986], [1.998, 8.476, 18.998], [1.998, 9.879, 16.987], [7.988, 5.649, 21.013], [0.019, 7.03, 23.04], [1.998, 8.476, 23.029], [1.998, 9.882, 21.013], [3.987, 0.001, 16.987], [3.98, 1.438, 18.98], [5.993, 2.83, 19.0], [5.993, 4.233, 16.987], [3.906, 0.089, 21.013], [3.98, 1.438, 23.047], [5.993, 2.83, 23.027], [5.993, 4.231, 21.013], [3.984, 5.629, 16.987], [3.976, 7.03, 18.986], [5.993, 8.397, 18.912], [5.993, 9.889, 16.987], [3.998, 5.649, 21.013], [3.976, 7.03, 23.04], [5.993, 8.397, 23.115], [5.993, 9.885, 21.013], [0.008, 0.001, 25.04], [0.016, 1.438, 27.033], [1.998, 2.857, 27.045], [1.998, 4.234, 25.04], [0.09, 0.089, 29.066], [0.016, 1.438, 31.099], [1.998, 2.857, 31.087], [1.998, 4.239, 29.066], [0.012, 5.629, 25.04], [0.019, 7.03, 27.039], [1.998, 8.476, 27.051], [1.998, 9.879, 25.04], [7.988, 5.649, 29.066], [0.019, 7.03, 31.093], [1.998, 8.476, 31.081], [1.998, 9.882, 29.066], [3.987, 0.001, 25.04], [3.98, 1.438, 27.033], [5.993, 2.83, 27.052], [5.993, 4.233, 25.04], [3.906, 0.089, 29.066], [3.98, 1.438, 31.099], [5.993, 2.83, 31.08], [5.993, 4.231, 29.066], [3.984, 5.629, 25.04], [3.976, 7.03, 27.039], [5.993, 8.397, 26.964], [5.993, 9.889, 25.04], [3.998, 5.649, 29.066], [3.976, 7.03, 31.093], [5.993, 8.397, 31.168], [5.993, 9.885, 29.066]]}, "superlattice_after_relaxing": {"cell_A": [[7.99, 0.0, 0.0], [0.0, 11.3, 0.0], [0.0, 0.0, 32.086]], "symbols": ["Ge", "Ge", "Ge", "Ge", "Ge", "Ge", "Ge", "Ge", "Ge", "Ge", "Ge", "Ge", "Ge", "Ge", "Ge", "Ge", "Ge", "Ge", "Ge", "Ge", "Ge", "Ge", "Ge", "Ge", "Ge", "Ge", "Ge", "Ge", "Ge", "Ge", "Ge", "Ge", "Ge", "Ge", "Ge", "Ge", "Ge", "Ge", "Ge", "Ge", "Ge", "Ge", "Ge", "Ge", "Ge", "Ge", "Ge", "Ge", "Ge", "Ge", "Ge", "Ge", "Ge", "Ge", "Ge", "Ge", "Ge", "Ge", "Ge", "Ge", "Ge", "Ge", "Ge", "Ge", "Zn", "Se", "Zn", "Se", "Zn", "Se", "Zn", "Se", "Zn", "Se", "Zn", "Se", "Zn", "Se", "Zn", "Se", "Zn", "Se", "Zn", "Se", "Zn", "Se", "Zn", "Se", "Zn", "Se", "Zn", "Se", "Zn", "Se", "Zn", "Te", "Zn", "Se", "Zn", "Se", "Zn", "Se", "Zn", "Se", "Zn", "Se", "Zn", "Se", "Zn", "Se", "Zn", "Se", "Zn", "Se", "Zn", "Se", "Zn", "Se", "Zn", "Se", "Zn", "Se", "Zn", "Se", "Zn", "Se", "Zn", "Te"], "positions_A": [[7.992, 0.026, 1.093], [7.988, 1.575, 2.994], [1.998, 2.98, 3.017], [1.998, 4.283, 0.961], [7.99, 0.146, 4.989], [7.991, 1.564, 6.984], [1.998, 2.975, 7.009], [1.998, 4.382, 5.012], [7.99, 0.148, 8.978], [7.99, 1.559, 10.973], [1.997, 2.97, 10.998], [1.997, 4.387, 9.003], [7.989, 0.166, 12.975], [7.987, 1.449, 15.05], [1.997, 2.837, 14.875], [1.997, 4.402, 12.989], [7.994, 5.67, 1.116], [7.988, 7.24, 2.998], [1.998, 8.646, 3.004], [1.998, 9.932, 0.927], [7.991, 5.796, 4.983], [7.991, 7.209, 6.983], [1.998, 8.622, 7.006], [1.998, 10.035, 5.011], [7.991, 5.797, 8.979], [7.991, 7.207, 10.973], [1.997, 8.62, 11.002], [1.997, 10.036, 9.003], [7.992, 5.815, 12.977], [7.986, 7.108, 15.046], [1.997, 8.499, 14.887], [1.997, 10.056, 12.993], [3.995, 0.026, 1.093], [3.998, 1.575, 2.994], [5.993, 2.989, 3.006], [5.993, 4.283, 0.938], [3.996, 0.146, 4.989], [3.994, 1.564, 6.984], [5.993, 2.974, 7.006], [5.993, 4.384, 5.009], [3.995, 0.148, 8.978], [3.994, 1.559, 10.973], [5.992, 2.97, 11.001], [5.993, 4.386, 9.003], [3.995, 0.166, 12.975], [3.997, 1.449, 15.05], [5.992, 2.847, 14.887], [5.992, 4.405, 12.993], [3.992, 5.67, 1.116], [3.999, 7.24, 2.998], [5.993, 8.655, 3.036], [5.993, 9.925, 0.961], [3.995, 5.796, 4.983], [3.995, 7.209, 6.983], [5.993, 8.619, 7.017], [5.993, 10.038, 5.035], [3.994, 5.797, 8.979], [3.994, 7.207, 10.973], [5.992, 8.618, 10.997], [5.993, 10.035, 9.005], [3.993, 5.815, 12.977], [3.998, 7.108, 15.046], [5.992, 8.504, 14.865], [5.992, 10.057, 12.978], [0.004, -0.023, 16.937], [0.017, 1.297, 19.02], [1.996, 2.709, 18.989], [1.997, 4.144, 16.986], [0.086, -0.056, 21.039], [0.013, 1.297, 23.059], [1.997, 2.71, 23.02], [1.997, 4.099, 21.006], [0.005, 5.615, 16.915], [0.021, 6.871, 19.021], [1.997, 8.311, 19.005], [1.997, 9.789, 17.023], [7.986, 5.506, 21.043], [0.018, 6.894, 23.055], [1.997, 8.338, 23.013], [1.997, 9.741, 21.003], [3.989, -0.023, 16.937], [3.976, 1.297, 19.02], [5.992, 2.672, 19.008], [5.992, 4.141, 17.014], [3.908, -0.056, 21.039], [3.982, 1.297, 23.059], [5.993, 2.69, 23.013], [5.992, 4.092, 21.008], [3.988, 5.615, 16.915], [3.972, 6.871, 19.021], [5.992, 8.221, 18.886], [5.992, 9.786, 16.986], [3.998, 5.506, 21.043], [3.976, 6.894, 23.055], [5.993, 8.261, 23.094], [5.992, 9.738, 20.979], [0.007, -0.139, 25.046], [0.014, 1.294, 27.036], [1.998, 2.708, 27.014], [1.998, 4.092, 25.02], [0.088, -0.073, 29.06], [0.016, 1.355, 31.068], [1.999, 2.843, 31.149], [1.999, 4.087, 29.026], [0.012, 5.488, 25.047], [0.02, 6.891, 27.042], [1.998, 8.337, 27.015], [1.998, 9.743, 25.017], [7.989, 5.486, 29.053], [0.019, 6.939, 31.065], [1.998, 8.459, 31.13], [1.998, 9.734, 29.019], [3.989, -0.139, 25.046], [3.983, 1.294, 27.036], [5.994, 2.689, 27.017], [5.993, 4.094, 25.019], [3.909, -0.073, 29.06], [3.981, 1.355, 31.068], [5.994, 2.819, 31.131], [5.994, 4.084, 29.019], [3.984, 5.488, 25.047], [3.977, 6.891, 27.042], [5.993, 8.257, 26.94], [5.993, 9.748, 25.02], [3.998, 5.486, 29.054], [3.978, 6.939, 31.065], [5.994, 8.361, 31.248], [5.993, 9.729, 29.048]]}, "run_times": ["r²SCAN+rVV10 relaxation of a strained layer in VASP, 2 runs (4 to 32 atoms): 65 to 1,284 s each on 16 vCPUs (Intel Xeon).", "r²SCAN and HSE06 levels of a strained layer in VASP, 2 runs (4 to 32 atoms): 246 to 1,425 s each on 16 vCPUs (AMD EPYC, Intel Xeon).", "r²SCAN levels of a strained layer, without and with spin–orbit coupling, in VASP, 2 runs (4 to 32 atoms): 62 to 992 s each on 16 vCPUs (AMD EPYC, Intel Xeon).", "r²SCAN relaxation of the superlattice in VASP (128 atoms): 3,618 s on 60 vCPUs (AMD EPYC)."]}